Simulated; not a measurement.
{"formula": "SrAlSiH", "space_group": "P3m1", "property": "effective masses", "method": {"name": "r²SCAN without spin–orbit coupling or phonons, as the bare bands' conductivity masses, averaged over each edge's carriers at 300 K", "program": "The DFT code and BoltzTraP2 26.3.1", "known_error": "In our tests against HSE06 with spin–orbit coupling, r²SCAN's mean masses were 8% off for the electrons of 12 semiconductors and 13% off for the holes of nine, which were mostly too light."}, "notes": ["A carrier's mass is the harmonic mean over directions.", "The distance to the next band is the least at one k-point, among the states within 0.1 eV of the edge."], "values": {"electron_mass_mₑ": 0.35, "electron_masses_by_direction_mₑ": {"in the ab plane": 0.25, "along c": 1.6}, "electron_density_of_states_mass_mₑ": 1.8, "effective_density_of_conduction_states_at_300_K_per_cm3": 5.8e+19, "conduction_bottom_at": "M", "distance_to_the_next_conduction_band_eV": 1.4, "hole_mass_mₑ": 0.69, "hole_masses_by_direction_mₑ": {"in the ab plane": 0.67, "along c": 0.72}, "hole_density_of_states_mass_mₑ": 0.93, "effective_density_of_valence_states_at_300_K_per_cm3": 2.3e+19, "valence_top_at": "A", "distance_to_the_next_valence_band_eV": 0.12}, "structure": {"cell": {"a": 4.217, "c": 4.973}, "sites": [["Sr", "1a", 0, 0, 0], ["Al", "1b", "1/3", "2/3", 0.459], ["Si", "1c", "2/3", "1/3", 0.5534], ["H", "1b", "1/3", "2/3", 0.1099]], "relaxed_in": "r²SCAN", "starting_structure": "a calculated one from the Materials Project"}, "ground_state": {"method": "r²SCAN", "program": "dft", "energy_above_hull_meV_per_atom": 0, "magnetic_order": "none"}, "notes_on_the_results": {"notes": ["The remaining notes are on the crystal's structure and ground state.", "At its size, the gap in r²SCAN is typically 20 to 40% too narrow, by our tests, and can be under half the real one."]}, "run_times": {"this_property": ["r²SCAN single point with band energies, 6 runs (4 atoms, 448 k-points): from 6 s (bands at 1 k-point) to 11 s (bands at 320 k-points) on 4 vCPUs (AMD EPYC), summing to 52 s.", "BoltzTraP2, band interpolation and Boltzmann transport (4 atoms, 4 bands, 605 irreducible k-points): 14 s on 4 vCPUs (Intel Xeon).", "Together these used 4.4 vCPU-minutes."]}}